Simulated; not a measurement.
{"material": "amorphous Hf₈₃Lu₁₇ oxynitride with 50% N", "nominal_atomic_percent": {"Hf": 32.78, "Lu": 6.71, "N": 30.25, "O": 30.25}, "how_its_cells_were_made": "The learned potential PET-MAD-S 1.6 cooled 6 melts of about 102 atoms (starting temperature 4300 to 4500 K) at 96 to 290 K/ps, with its pressure corrected to DFT's, to 45% of their starting temperature, and then to 300 K in a few ps. VASP, in r²SCAN+rVV10 without spin, then relaxed each glass's atoms and volume at 0 K. Springs kept the hot anions from pairing. So fast a quench leaves more disorder than a real glass has, and the composition may really crystallise or unmix.", "cell": "Number 5 of 6. One cell's values scatter about the glass's.", "atoms_in_the_cell": {"Hf": 34, "Lu": 7, "N": 31, "O": 32}, "structure": {"method": "A learned potential's quench, last relaxed in r²SCAN+rVV10 by our DFT code.", "cubic_cell_side_angstrom": 11.093, "positions_angstrom": {"Hf": [[6.34, 5.83, 7.82], [10.81, 6.14, 0.52], [9.0, 10.22, 11.09], [3.74, 5.97, 5.63], [3.78, 3.45, 3.47], [1.06, 3.51, 5.75], [6.41, 8.03, 10.07], [0.46, 3.22, 2.19], [0.69, 7.43, 7.02], [4.99, 8.7, 1.54], [5.96, 1.27, 1.02], [8.87, 7.95, 8.31], [9.03, 5.72, 5.4], [8.95, 2.57, 0.17], [3.61, 2.45, 7.11], [4.18, 8.3, 7.89], [0.74, 0.64, 11.01], [3.15, 0.1, 1.91], [5.3, 0.34, 4.16], [5.8, 6.09, 3.34], [2.17, 8.84, 10.29], [7.72, 3.37, 2.94], [6.43, 2.99, 5.7], [2.98, 5.9, 1.51], [8.36, 8.18, 2.58], [0.47, 9.1, 1.75], [2.63, 8.9, 4.69], [9.24, 2.11, 5.95], [9.92, 9.49, 5.57], [1.75, 10.75, 7.46], [5.92, 4.87, 0.4], [0.44, 6.55, 3.67], [8.89, 0.41, 3.06], [6.46, 2.56, 8.89]], "Lu": [[3.13, 3.09, 10.88], [6.56, 8.36, 5.48], [6.91, 10.74, 7.64], [9.76, 4.72, 8.72], [4.27, 0.02, 9.6], [1.25, 0.6, 4.39], [2.48, 5.32, 8.62]], "N": [[8.45, 5.99, 7.33], [4.95, 6.68, 1.2], [9.55, 2.5, 2.31], [3.3, 10.69, 3.98], [10.09, 7.14, 2.14], [4.51, 8.88, 9.96], [1.94, 10.86, 9.56], [5.74, 3.84, 7.36], [1.62, 8.09, 3.14], [7.15, 1.43, 3.64], [9.56, 9.77, 1.97], [1.05, 0.09, 2.01], [7.6, 1.64, 6.97], [7.06, 3.05, 0.92], [1.68, 2.75, 3.84], [4.0, 4.11, 1.53], [8.33, 3.73, 5.02], [10.08, 0.5, 4.83], [3.71, 5.69, 3.63], [2.89, 4.19, 6.15], [3.07, 9.33, 1.08], [2.15, 7.87, 8.43], [3.98, 1.11, 0.28], [1.11, 2.53, 0.45], [1.07, 9.7, 5.76], [8.02, 9.3, 9.55], [6.65, 6.01, 9.86], [0.92, 5.23, 2.05], [1.84, 1.48, 6.51], [10.29, 7.46, 5.26], [6.3, 8.0, 7.87]], "O": [[7.15, 8.59, 0.94], [4.67, 2.0, 5.27], [5.81, 6.14, 5.54], [2.53, 5.31, 10.68], [5.96, 10.4, 5.74], [3.62, 10.23, 7.45], [4.53, 1.73, 2.69], [4.22, 6.2, 7.77], [5.22, 3.53, 10.13], [5.51, 10.62, 2.15], [7.82, 6.8, 4.17], [2.79, 3.21, 8.76], [5.73, 8.17, 3.39], [9.96, 6.77, 9.67], [5.83, 3.96, 3.9], [4.19, 8.12, 5.8], [11.09, 9.64, 10.88], [7.19, 5.33, 2.08], [1.23, 7.48, 0.4], [6.41, 0.75, 10.01], [10.91, 4.85, 4.8], [1.9, 6.89, 5.51], [5.01, 1.25, 8.0], [0.53, 5.53, 7.7], [8.33, 3.17, 9.37], [8.27, 9.51, 4.14], [10.53, 8.93, 7.66], [10.49, 3.14, 7.07], [7.98, 0.55, 1.03], [10.0, 4.34, 11.02], [9.9, 0.89, 10.45], [8.27, 9.31, 6.72]]}}, "density": {"method": "The volume that VASP's r²SCAN+rVV10 gave after the learned potential's quench.", "known_error": "It was 4% from the measured density (root mean square) in 45 oxide glasses and dense films.", "g_per_cm3": 10.0}, "thermal_conductivity": {"method": "Calculated by the harmonic theory of Allen and Feldman, in r²SCAN+rVV10 without spin, by our plane-wave PAW DFT code. That relaxed the cell's atoms again at its volume, to 0.003 eV/Å, and found its force constants by perturbation theory, at 500 eV and Γ. They were interpolated to 4×4×4 wavevectors, with the long-ranged forces of the Born charges. A mode's diffusivity sums its couplings to the others by the heat flux, and we gave that sum's delta function a Gaussian's standard deviation of 1.1 meV, which is four spacings of the lower half of the modes. The modes have Bose–Einstein statistics, and the structure is frozen at every temperature. Anharmonicity, the long free paths of sound waves, any electrons' heat and a film's interfaces are left out.", "known_error": "It usually reads low, and it failed its check on films. For about 55 bulk oxide glasses at room temperature, it gave a median 0.8 of the measured value, and 0.65 to 1.1 for eight in ten. About a quarter of those were measured as diffusivities, which we multiplied by our own heat capacities. For 19 oxide and nitride films the median was 0.8 too, but that range was 0.5 to 1.6, and it predicted the changes between one laboratory's films no better than assuming none. In–Zn and In–Ga–Zn oxides read 0.45 to 0.75, and no oxide of Hf or Zr could be checked. Other temperatures are nearly unchecked, and the cold values can be much lower still, as Si₃N₄'s was at 100 K.", "at_300_k_w_per_m_k": 0.787, "along_x_y_and_z_at_300_k_w_per_m_k": [0.752, 0.779, 0.83], "by_temperature_w_per_m_k": {"100 K": 0.407, "150 K": 0.543, "200 K": 0.649, "250 K": 0.729, "300 K": 0.787, "400 K": 0.861, "500 K": 0.902, "600 K": 0.927}}, "dielectric_response": {"method": "Perturbation theory in r²SCAN+rVV10 by our DFT code, on a shifted 2×2×2 mesh, with the ions' part from the harmonic modes at Γ. One soft mode can dominate that part in a cell.", "known_error": "These weren't themselves checked against measurements. In 356 oxide cells both constants were a median 2% above those of a method in VASP, whose static constant erred by about 25% against measured oxides. That one was 1.6 to 1.8 times too high for five of nine films with much La or Zr, and only 0.4 to 0.6 of the four highest measured constants, those of Nb₂O₅, SrTa₂O₆, LaLuO₃ and a bismuth borate.", "electronic_dielectric_constant": 5.88, "static_dielectric_constant": 24.7, "mean_born_charges_e": {"Hf": 4.78, "Lu": 3.79, "N": -3.31, "O": -2.71}}, "notes_on_the_results": {"remarks": ["2 of the 6 melts showed Bragg peaks at first, and ended amorphous only when cooled again, faster."]}, "run_times": ["r²SCAN+rVV10 relaxation, perturbation theory with a field and Allen–Feldman sums in our DFT code (104 atoms): 1,074 s on 16 vCPUs (AMD EPYC)."]}